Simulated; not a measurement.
{"formula": "SnO2", "space_group": "P4_2/mnm", "property": "a first look at the phonon spectrum and its stability", "method": {"name": "harmonic phonons in a learned potential, starting from the crystal as relaxed in r²SCAN", "program": "the learned potential PET-OMat", "settings": {"potential": "PET-OMat"}, "run_in": "PET-OMat", "by_quantity": ["highest phonon at Γ without LO–TO splitting: PET-OMat, harmonic, on a structure that the potential relaxed and DFT didn't"], "in_general": "The potential, and not DFT, relaxes the crystal. Force constants come from moving each atom in a supercell. A potential has no electric fields or spins, so the LO–TO splitting is missing. In PET-MAD, 14 of 217 non-magnetic crystals known at room temperature have imaginary modes, and nine in ten of the stable ones' entropies lie within 8% of measured ones (CRC Handbook; Robie and Hemingway, 1995). The potential gives the forces, and no DFT is run. Our own scripts relax the crystal, and find the force constants and frequencies at the calculated wavevectors. phonopy interpolates, and the scripts sum over its modes."}, "notes": ["Dispersion: every mode's frequency in cm⁻¹ along three lines from Γ, in the reciprocal axes of the conventional cell, up to the wave that doubles the primitive cell. A point with * is interpolated."], "caution": "Some of these results are doubtful; see the notes after them.", "values": {"has_no_imaginary_phonon_by_a_learned_potential": false, "lowest_optical_phonon_at_Γ_(negative_if_imaginary)_by_a_learned_potential_in_cm⁻¹": -34, "highest_phonon_at_Γ_without_the_LO_shift_by_a_learned_potential_in_cm⁻¹": 704, "lowest_phonon_among_the_waves_that_double_the_cell_(negative_if_imaginary)_by_a_learned_potential_in_cm⁻¹": 75, "most_imaginary_phonon_(negative_or_0_if_there_is_none)_by_a_learned_potential_in_cm⁻¹": -34, "top_of_the_phonon_spectrum_by_a_learned_potential_in_cm⁻¹": 708, "mean_phonon_frequency_by_a_learned_potential_in_cm⁻¹": null, "ratio_of_the_lowest_phonon_gap's_upper_edge_to_its_lower_(1_if_there_is_no_gap)_by_a_learned_potential": null, "zero-point_energy_by_a_learned_potential_in_meV_per_atom": null, "vibrational_entropy_at_298_K_by_a_learned_potential_in_J/(K·mol_of_atoms)": null, "harmonic_heat_capacity_at_298_K_by_a_learned_potential_in_J/(K·mol_of_atoms)": null}, "structure": {"cell": {"a": 4.76, "c": 3.201}, "sites": [["Sn", "2a", 0, 0, 0], ["O", "4f", 0.3059, 0.3059, 0]], "relaxed_in": "r²SCAN", "starting_structure": "a measured one from the Crystallography Open Database"}, "notes_on_the_results": {"notes": ["Harmonic phonons in the learned potential PET-OMat, which learned PBE, from moving each atom in a supercell at least 13 Å across. The potential itself relaxed the crystal, to 12.63 Å³ per atom, and every value here is for that structure, which DFT didn't relax. The potential has no electric fields, so a polar insulator's LO–TO splitting is missing, and the top of its spectrum may be too low.", "Stability: there are imaginary modes at 1 of the 11 wavevectors that were calculated. The lowest mode is 34i cm⁻¹ at Γ. It has 100% of its kinetic energy on O, and moves the atoms mostly perpendicular to c. O moves furthest. So in this potential the crystal would distort at 0 K. A potential can invent such a mode, and only DFT can settle it.", "At Γ the optical modes are at 34i, 142, 221 (×2), 259 (×2), 305, 436, 441 (×2), 533, 553 (×2), 584 and 704 cm⁻¹. The whole spectrum's top is 708 cm⁻¹.", "On the zone's boundary, where a wave doubles the cell, the lowest mode at each point is 75 cm⁻¹ at M, 81 cm⁻¹ at A, 106 cm⁻¹ at X, 120 cm⁻¹ at R and 127 cm⁻¹ at Z.", "The following don't count as values, since they need every mode to be real. With every imaginary mode taken as a real one of the same size, the sums over the zone give a mean frequency of 355 cm⁻¹, a zero-point energy of 66.0 meV per atom, and at 298 K an entropy of 19.4 and a heat capacity of 19.1 J/(K·mol of atoms). The lowest gap in the spectrum runs from 319 to 423 cm⁻¹.", "Along (ζ, 0, 0), ζ = 0: 34i, 0 (×3), 142, 221 (×2), 259 (×2), 305, 436, 441 (×2), 533, 553 (×2), 584, 704; ζ = 1/8*: 24, 37, 44, 47, 140, 223, 236, 255, 263, 309, 429, 440, 451, 531, 549, 555, 602, 705; ζ = 1/4*: 52, 86, 90, 96, 135, 221, 232, 245, 290, 315, 424, 438, 466, 525, 548, 558, 640, 707; ζ = 3/8*: 81, 123, 124, 132, 138, 204, 218, 232, 309, 319, 424, 434, 483, 515, 552, 560, 678, 708; ζ = 1/2: 106 (×2), 145 (×2), 176 (×2), 216 (×2), 318 (×2), 428 (×2), 501 (×2), 557 (×2), 701 (×2).", "Along (ζ, ζ, 0), ζ = 0: as above; ζ = 1/8*: 17, 34, 63, 84, 139, 221, 230, 254, 278, 311, 426, 441, 455, 529, 550, 552, 619, 706; ζ = 1/4*: 43, 72, 125, 130, 149, 187, 223, 246, 308, 318, 424, 443, 472, 519, 552, 555, 677, 705; ζ = 3/8*: 66, 102, 119, 120, 166, 185, 227, 238, 309, 316, 435, 445, 484, 501, 554, 557, 695, 702; ζ = 1/2: 75 (×2), 114 (×2), 186 (×2), 230 (×2), 314 (×2), 446 (×2), 488 (×2), 556 (×2), 694 (×2).", "Along (0, 0, ζ), ζ = 0: as above; ζ = 1/8*: 59, 61 (×2), 109, 170, 220 (×2), 252 (×2), 300, 459 (×2), 517, 536, 551 (×2), 594, 701; ζ = 1/4: 85 (×2), 115, 182, 210 (×2), 227, 240 (×2), 283, 490 (×2), 540 (×2), 545, 590, 628, 691; ζ = 3/8*: 102 (×2), 165, 189 (×2), 237, 240 (×2), 257, 274, 513 (×2), 529 (×2), 556, 597, 635, 675; ζ = 1/2: 127 (×2), 172 (×2), 218 (×2), 245 (×2), 280 (×2), 522 (×2), 526 (×2), 571 (×2), 653 (×2)."], "on_the_method": {"caveats": ["Stability: there are imaginary modes at 1 of the 11 wavevectors that were calculated.", "The following don't count as values, since they need every mode to be real. With every imaginary mode taken as a real one of the same size, the sums over the zone give a mean frequency of 355 cm⁻¹, a zero-point energy of 66.0 meV per atom, and at 298 K an entropy of 19.4 and a heat capacity of 19.1 J/(K·mol of atoms)."]}}, "run_times": {"this_calculation": ["The learned potential PET-OMat, relaxation, and finite-displacement phonons in a supercell (192 atoms, 36 displacements): 24 s on 4 vCPUs (AMD EPYC).", "phonopy, phonon spectrum and thermal properties from given force constants (6 atoms): 1 s on 4 vCPUs (AMD EPYC).", "phonopy, phonon dispersion from given force constants (6 atoms): 2 s on 4 vCPUs (AMD EPYC).", "Together these used 1.8 vCPU-minutes."]}}